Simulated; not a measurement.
{"formula": "PuVO5", "space_group": "C2/c", "property": "magnetic ordering temperature, exchange couplings and magnons", "method": {"name": "r²SCAN+U (U = 1 eV on Pu and 1 eV on V) fit to collinear orders' energies, with a classical Monte Carlo", "program": "The DFT code and UppASD 6.0.2", "known_error": "Our tests had too few crystals with such spins to give its error."}, "notes": ["The couplings are from the energies of collinear orders, with the relaxed crystal held. 16 runs were made, in cells of up to 28 atoms. The k-meshes have 24 to 45 points.", "The Curie–Weiss temperature is much rougher than an ordering temperature, and can have the wrong sign where couplings compete.", "With the same couplings, quantum spins S would have mean-field and Curie–Weiss temperatures (S + 1)/S times as large as these classical ones.", "With a U the couplings and magnons may still be too strong. Classical spins order too low, which can hide that in the temperature.", "The remaining notes are on the crystal's structure and ground state.", "r²SCAN+U can choose the wrong magnetic order, or give one to a crystal that really has none."], "caution": "The crystal's structure or ground state is in some doubt; see the notes after the results.", "values": {"curie_temperature_K": null}, "structure": {"cell": {"a": 8.202, "b": 7.935, "c": 7.889, "beta": 119.58}, "sites": [["Pu", "4a", 0, 0, 0], ["V", "4e", 0, 0.3889, 0.25], ["O", "4e", 0, 0.9273, 0.25], ["O", "8f", -0.0148, 0.2632, 0.067], ["O", "8f", 0.1971, 0.5108, 0.3402]], "relaxed_in": "r²SCAN+U (U = 1 eV on Pu and 1 eV on V)", "starting_structure": "a calculated one from the Alexandria database"}, "ground_state": {"method": "r²SCAN+U", "program": "dft", "energy_above_hull_meV_per_atom": 74, "magnetic_order": "ferromagnetic"}, "notes_on_the_results": {"notes": ["Because of the f moments of Pu, none of the figures below is given as a value.", "They are fitted to E = −Σ J e·e over pairs of unit vectors, so a positive J favours parallel spins. There are 7 couplings, out to 7.9 Å, which take in those of longer bonds. Of the couplings, 2 are too small to tell from none, and taken as none. The fit has no separate term for 2 bonds within that reach, the shortest at 7.93 Å, so their couplings are either missing or taken in by others. The fit misses the energies by 0.03 meV per spin, where those energies span 9.2 meV per spin. The spins are Pu 3.0 μB, by the orders' net moments. Spin–orbit coupling is left out, and the functional describes the f moments of Pu badly, so what follows may be far from the truth.", "The chief couplings in meV, each with the first atom's number of such neighbours: Pu–Pu +3.84 (2 at 3.94 Å), +0.22 (4 at 5.67 Å), +0.50 (2 at 5.71 Å), +0.25 (2 at 7.13 Å), +1.41 (2 at 7.89 Å).", "All of one atom's couplings add up to: Pu +12.9 meV.", "In the model this order is stable against every small turn, so no spiral, canting or other order lies lower.", "In a classical Monte Carlo (UppASD) it orders at 30 K, against 50 K in mean field. The Curie–Weiss temperature is +50 K for these classical spins.", "Magnons, by UppASD's linear spin-wave theory without anisotropy: their band is 13 meV wide, and the stiffness D of ħω = Dq² is 25 meV Å², the geometric mean of three principal values that run from 9.8 to 100. That is an exchange stiffness A of 0.27 pJ/m.", "The remaining notes are on the crystal's structure and ground state.", "The ground state's moments on plutonium are the spins alone, without the orbital moments that spin–orbit coupling brings. The real moments on plutonium, and their order, may be quite different, or they may vanish."]}, "run_times": {"this_property": ["r²SCAN+U single point, 2 runs (14 atoms, 45 k-points, spin-polarised): 49 s to 4.4 min each on 4 vCPUs (Intel Xeon).", "r²SCAN+U single point, 14 runs (28 atoms, spin-polarised): from 39 s (3×3×3 k-mesh) to 2.5 min (24 k-points) on 16 vCPUs (Intel Xeon), summing to 20 min.", "UppASD, classical Heisenberg Monte Carlo temperature scan with the model's ground state and spin waves (2 spins and 12 couplings per cell, supercells of some thousands of spins): 21 s on 16 vCPUs (AMD EPYC).", "Together these used 5.9 vCPU-hours."]}}